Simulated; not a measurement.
{"formula": "K2MnI4", "space_group": "P2_1/m", "property": "Bader charges", "method": {"name": "r²SCAN+U+rVV10 (U = 1.7 eV on Mn), with Bader's analysis of the density", "program": "our DFT code", "known_error": "In our tests on over 100 crystals, our DFT code's and VASP's mean charges of an element differed by 0.01 e in the median, and by about 0.3 e at most, in perchlorates, where our DFT code's match a calculation with all the electrons."}, "notes": ["A Bader charge is not an oxidation state: in a salt it's usually smaller, and in an alloy it also counts how the atoms share the space.", "Our own script averages the atoms' charges, and gives any maximum of the density on a bond between two like atoms of a non-metal or metalloid to those atoms.", "The values leave out spin–orbit coupling.", "The remaining notes are on the crystal's structure and ground state.", "In our tests on five chlorides and bromides, the gap in r²SCAN with a U was up to 1.5 eV too narrow.", "With spin–orbit coupling a gap in r²SCAN+U+rVV10 is usually too narrow, so it needn't be nearer the real one than the gap without.", "r²SCAN+U+rVV10 can choose the wrong magnetic order, or give one to a crystal that really has none."], "caution": "The crystal's structure or ground state is in some doubt; see the notes after the results.", "values": {"mean_charges_e": {"K": 0.85, "Mn": 1.15, "I": -0.71}, "mean_basin_volumes_Å3": {"K": 23.4, "Mn": 16.1, "I": 56.1}}, "structure": {"cell": {"a": 7.898, "b": 8.085, "c": 9.44, "beta": 107.64}, "sites": [["K", "2e", 0.2255, 0.25, 0.0569], ["K", "2e", 0.2449, 0.25, 0.561], ["Mn", "2e", 0.7701, 0.25, 0.1947], ["I", "2e", 0.579, 0.25, 0.388], ["I", "2e", 0.5803, 0.25, 0.9036], ["I", "4f", 0.0045, 0.5059, 0.2552]], "relaxed_in": "r²SCAN+U+rVV10 (U = 1.7 eV on Mn)", "starting_structure": "a calculated one from the Materials Project"}, "ground_state": {"method": "r²SCAN+U+rVV10", "program": "our DFT code", "energy_above_hull_meV_per_atom": 17, "magnetic_order": "antiferromagnetic"}, "notes_on_the_results": {"notes": ["The remaining notes are on the crystal's structure and ground state.", "The ground state's band edges weren't searched for again with spin–orbit coupling, so its gap with that may be too wide."]}, "run_times": {"this_property": ["Our DFT code, r²SCAN+U+rVV10 single point with Bader charges (28 atoms, 36 k-points, spin-polarised): 4.6 min on 16 vCPUs (Intel Xeon)."]}}